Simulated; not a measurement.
{"formula": "In6Se7", "space_group": "P2_1/m", "property": "vacancy", "of": {"defect": "In vacancy", "site": ["In", "2e", 0.4709, 0.25, 0.7725], "charge": 0}, "method": {"name": "r²SCAN+rVV10 supercell, relaxed in a fixed cell", "program": "dft", "known_error": "In 25 pure metals the vacancy's energy was 0.3 eV from the measured one on average and up to 1.1 eV off; no alloy or metallic compound was checked, and of magnetic compounds only two oxides, whose O vacancies were 0.3 and 0.9 eV too high."}, "notes": ["It is in a supercell of 78 atoms that repeats every 10.3 Å.", "In the compound the chemical potential of In is at most its element's, and wherever it is lower, the vacancy costs less by as much.", "An element's sites are numbered in the order in which the structure lists them."], "caution": "Some of these results are doubtful; see the notes after them.", "structure": {"cell": {"a": 9.465, "b": 4.065, "c": 17.705, "beta": 100.79}, "sites": [["In", "2e", 0.0172, 0.25, 0.1048], ["In", "2e", 0.0679, 0.25, 0.6253], ["In", "2e", 0.328, 0.25, 0.967], ["In", "2e", 0.4709, 0.25, 0.7725], ["In", "2e", 0.6471, 0.25, 0.4529], ["In", "2e", 0.8187, 0.25, 0.6873], ["Se", "2e", 0.1218, 0.25, 0.8412], ["Se", "2e", 0.1637, 0.25, 0.4938], ["Se", "2e", 0.2429, 0.25, 0.2262], ["Se", "2e", 0.5307, 0.25, 0.0933], ["Se", "2e", 0.5559, 0.25, 0.5926], ["Se", "2e", 0.7539, 0.25, 0.3192], ["Se", "2e", 0.8303, 0.25, 0.9674]], "relaxed_in": "r²SCAN+rVV10", "starting_structure": "a calculated one from the Materials Project"}, "values": {"formation_energy_with_its_atom_put_in_its_element_eV": 0.75, "the_same_with_no_atom_moved_eV": 0.88, "element_as": "fcc In (space group Fm-3m)", "change_of_net_moment_muB": 0.0}, "ground_state": {"method": "r²SCAN+rVV10", "program": "dft", "energy_above_hull_meV_per_atom": 16, "magnetic_order": "none"}, "notes_on_the_results": {"notes": ["Of the sites that DFT relaxed, the cheapest is In4.", "Relaxing moves the nearest atoms: 8 Se by 0.01 Å inwards on average.", "The defect shifts the Fermi level of so small a cell, so the energy can lie 0.5 eV above a lone defect's.", "A learned potential (PET-OMat) gave DFT its first guess, and found no other low minimum by pushing the atoms around this vacancy. Further sites were relaxed only with that potential, which puts In6, In1 and In5 higher, though it can misrank them, but can't rule out In2 and In3.", "The remaining notes are on the crystal's structure and ground state.", "The ground state's bands, in r²SCAN+rVV10, touch or overlap only slightly, and that functional can close a real gap."]}, "run_times": {"this_property": ["The learned potential PET-OMat, relaxations of a supercell with a vacancy (77 atoms, 6 defect positions): 58 s on 16 vCPUs (Intel Xeon).", "r²SCAN+rVV10 relaxation in a fixed cell, 2 runs (6 k-points): 98 s (77 atoms, 5 steps) and 1.9 min (78 atoms, 6 steps) on 16 vCPUs (AMD EPYC).", "r²SCAN+rVV10 single point, 5 runs: from 29 s (26 atoms, 72 k-points) to 2.3 min (77 atoms, 24 k-points) on 16 vCPUs (AMD EPYC), summing to 6.8 min.", "r²SCAN+rVV10 single point (26 atoms, 18 k-points): 27 s on 4 vCPUs (AMD EPYC).", "Together these used 3.0 vCPU-hours.", "Its runs, timed or not, include those on the perfect crystal, but not any shared ones behind its element's energy."]}}